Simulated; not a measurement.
{"formula": "Sc3HfPt4", "space_group": "Pmmm", "property": "relaxed structure and formation energy", "method": {"name": "r²SCAN", "program": "our DFT code", "known_error": "On alloys and other crystals with few anions or none in our tests, it missed measured formation enthalpies by 0.05 eV per atom and volumes by 1.5% on average. Its competing phases and elements may have used any of our builds. Put on one zero, their energies agreed within 0.13 meV per atom in nine of ten, but about one magnetic run in fifty ended in another state."}, "notes": ["A learned potential took the relaxation's first steps, and DFT finished it. No distortion of lower symmetry was looked for, except any that an order of spins or orbitals brings, so the crystal may be unstable against one.", "The values with spin–orbit coupling rest on a further run, with no atom moved. All the others leave it out. In our tests on six compounds, our DFT code and VASP differed by 0.01 eV per atom on average in the coupling's effect on the formation energy.", "The hull is built from a list of measured and predicted phases of these elements, in the same method. Most of those were relaxed by a learned potential and then loosely by DFT, which in a few left the potential's cell as it was.", "In our tests the cohesive energies of 22 transition metals missed by 0.4 eV per atom on average, and a compound carries its elements' errors in proportion.", "The states at the Fermi level are averaged over about 0.1 eV.", "A label such as Sc1 counts that element's sites, in the structure's order.", "The formation energy is relative to hcp Sc (ferromagnetic in r²SCAN, unlike the real metal; the moments lower that metal by about 40 meV per Sc atom), hcp Hf and fcc Pt.", "Our list of phases has no other structure of this formula, so none was compared."], "values": {"formation_energy_eV_per_atom": -1.237, "energy_above_hull_meV_per_atom": 58, "cohesive_energy_eV_per_atom": 6.38, "band_gap_eV": 0.0, "states_at_fermi_level_per_eV_per_atom": 0.61, "unenhanced_sommerfeld_coefficient_mJ_per_K2_per_mol_of_atoms": 1.44, "density_g_per_cm3": 12.65, "volume_Å3_per_atom": 17.95, "magnetic_order": "none", "formation_energy_with_spin_orbit_eV_per_atom": -1.217, "band_gap_with_spin_orbit_eV": 0.0, "states_at_fermi_level_with_spin_orbit_per_eV_per_atom": 0.54, "dimensions_of_bonding": 3, "is_polar": false, "nearest_neighbours_Å": {"Hf–Pt": 2.78, "Sc–Pt": 2.83}, "neighbours": {"Sc1": "8 Pt (4 at 2.85 and 4 at 2.95 Å) and 6 Sc (4 at 3.27 and 2 at 3.30 Å)", "Sc2": "8 Pt (2 at 2.83, 4 at 2.85 and 2 at 2.90 Å), 4 Sc (2 at 3.27 and 2 at 3.30 Å) and 2 Hf at 3.33 Å", "Hf": "8 Pt (4 at 2.78 and 4 at 2.85 Å), 2 Hf at 3.30 Å and 4 Sc at 3.33 Å", "Pt1": "8 Sc (4 at 2.83 and 4 at 2.85 Å) and 6 Pt (2 at 3.30 and 4 at 3.37 Å)", "Pt2": "4 Hf at 2.85 Å, 4 Sc at 2.90 Å and 6 Pt (4 at 3.23 and 2 at 3.30 Å)", "Pt3": "2 Hf at 2.78 Å, 6 Sc (4 at 2.85 and 2 at 2.95 Å) and 6 Pt (2 at 3.23, 2 at 3.30 and 2 at 3.37 Å)"}, "lowest_mixture_of_other_formulas": [{"formula": "ScPt", "space_group": "Cmcm", "share_of_atoms": 0.75, "formation_energy_eV_per_atom": -1.32, "structure_is_from": "OQMD"}, {"formula": "HfPt", "space_group": "Cmcm", "share_of_atoms": 0.25, "formation_energy_eV_per_atom": -1.221, "structure_is_from": "the Materials Project"}], "energy_above_that_mixture_meV_per_atom": 58}, "structure": {"cell": {"a": 3.295, "b": 4.654, "c": 9.365}, "sites": [["Sc", "1a", 0, 0, 0], ["Sc", "2r", 0, 0.5, 0.2452], ["Hf", "1c", 0, 0, 0.5], ["Pt", "1f", 0.5, 0.5, 0], ["Pt", "1h", 0.5, 0.5, 0.5], ["Pt", "2s", 0.5, 0, 0.2607]], "relaxed_in": "r²SCAN", "before_relaxation": {"source": "a calculated one from the Alexandria database", "space_group": "Pmmm", "cell": {"a": 3.208, "b": 4.745, "c": 9.527}, "sites": [["Sc", "1a", 0, 0, 0], ["Sc", "2r", 0, 0.5, 0.2458], ["Hf", "1c", 0, 0, 0.5], ["Pt", "1f", 0.5, 0.5, 0], ["Pt", "1h", 0.5, 0.5, 0.5], ["Pt", "2s", 0.5, 0, 0.2571]]}}, "notes_on_the_results": {"notes": ["The ScPt in the mixture lies 15 meV per atom below a measured form, which is in space group Pm-3m (COD 1523662).", "No lower state came from starting with parallel or opposed spins."]}, "run_times": {"relaxation_and_ground_state": ["The learned potential PET-MAD, first guess at the structure, which DFT may not use (8 atoms): 13 s on 4 vCPUs (AMD EPYC).", "Our DFT code, r²SCAN single point, 10 runs (8 atoms): from 10 s (216 k-points, light settings) to 26 s (216 k-points, spin-polarised, light settings) on 4 vCPUs (AMD EPYC), summing to 2.8 min.", "Our DFT code, r²SCAN single point, 4 runs (16 atoms, spin-polarised, light settings): from 10 s (120 k-points) to 20 s (112 k-points) on 16 vCPUs (AMD EPYC), summing to 59 s.", "Our DFT code, r²SCAN relaxation, 2 runs (8 atoms): 10 s (252 k-points, 5 steps) and 14 s (616 k-points, 4 steps) on 16 vCPUs (AMD EPYC).", "Our DFT code, r²SCAN single point with band energies (8 atoms, 288 k-points, bands at 269 k-points): 10 s on 16 vCPUs (AMD EPYC).", "Our DFT code, r²SCAN single point with density of states (8 atoms, 150 k-points, 1,200-point k-mesh for the density of states): 10 s on 16 vCPUs (AMD EPYC).", "Our DFT code, r²SCAN+SOC single point with density of states (8 atoms, 150 k-points, 1,200-point k-mesh for the density of states): 32 s on 16 vCPUs (AMD EPYC).", "Together these used 48 vCPU-minutes."]}}